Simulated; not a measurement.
{"formula": "Sr3(AsO4)2", "space_group": "P2_1/c", "property": "band gap", "method": {"name": "HSE06, without phonons or spin–orbit coupling, but for the values that name the coupling", "program": "dft", "known_error": "In our tests on crystals other than halides to which it gave 4 to 6 eV, HSE06 missed 14 measured band gaps by 0.4 eV on average, nearly always too narrow, and 28 edges of absorption by as much, either way."}, "notes": ["HSE06's band edges were sought on its k-mesh, at points where the ground state's bands lie at or near their edges, and where its own levels pointed to a narrower gap. So a place that symmetry doesn't fix is usually taken from those bands, and is only rough.", "Coordinates of k are in the reciprocal axes of the conventional cell."], "caution": "The crystal's structure or ground state is in some doubt; see the notes after the results.", "values": {"band_gap_eV": 5.74, "gap_type": "indirect, but nearly direct", "valence_top_at": "near k = (0.25, 0, −0.08)", "conduction_bottom_at": "Γ", "least_direct_gap_eV": 5.76, "least_direct_gap_at": "Γ", "band_gap_with_spin_orbit_eV": 5.74}, "structure": {"cell": {"a": 5.924, "b": 10.481, "c": 9.447, "beta": 128.99}, "sites": [["Sr", "2a", 0, 0, 0], ["Sr", "4e", 0.161, 0.141, 0.6776], ["As", "4e", 0.3178, 0.6918, 0.3196], ["O", "4e", 0.0825, 0.5918, 0.1457], ["O", "4e", 0.2057, 0.6548, 0.7689], ["O", "4e", 0.3323, 0.6494, 0.499], ["O", "4e", 0.3537, 0.1737, 0.1264]], "relaxed_in": "r²SCAN", "starting_structure": "a calculated one from the Alexandria database"}, "ground_state": {"method": "r²SCAN", "program": "dft", "energy_above_hull_meV_per_atom": 73, "band_gap_eV": 4.59, "magnetic_order": "none"}, "notes_on_the_results": {"notes": ["At their nearest, the two edges' k-points lie 0.30 Å⁻¹ apart.", "Spin–orbit coupling doesn't change the gap in r²SCAN on this structure, and so is taken not to change HSE06's.", "The remaining notes are on the crystal's structure and ground state.", "The crystal's relaxation moved far from the starting structure.", "The crystal lies 73 meV per atom above another structure of this formula, one from the Materials Project in space group R-3m."]}, "run_times": {"this_property": ["HSE06 single point with band energies (26 atoms, 12 k-points, bands at 9 k-points): 33 s on 16 vCPUs (AMD EPYC).", "r²SCAN+SOC single point with band energies (26 atoms, 24 k-points, with a search for the band edges over many further k-points): 23 s on 16 vCPUs (AMD EPYC).", "Together these used 15 vCPU-minutes.", "Of these, the runs added for a study of the band edges with spin–orbit coupling (methods run: r²SCAN+SOC) used 6.1 vCPU-minutes.", "A calculation may also rest on runs that weren't added for it."]}}